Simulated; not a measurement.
{"formula": "Ra3VO5", "space_group": "I4/mcm", "property": "orbital make-up of the electronic states", "method": {"name": "r²SCAN+U (U = 1 eV on V), with Löwdin's projections of the states", "program": "our DFT code", "known_error": "In our tests on eleven compounds of Cr to Ni, VASP's U, which acts on other orbitals than our DFT code's, gave the d states 1 to 9 points more of the valence edge, in one made the lowest empty state another band's, and moved the d states' centre up by up to 0.4 eV and the anion's p down by up to 0.6 in the five where those were compared, while another choice of orbitals often changes a share by 10 to 60% of itself."}, "notes": ["Our DFT code projects the states on free atoms' orbitals, made orthogonal by Löwdin's method, and our own script averages over energy, so counts and shares are approximate.", "A shell's centre is the mean energy of the middle 80% of its filled states, over all its element's atoms, and its marks are the means around their 10% and 90% points. Its count includes its share of the bonds, so a formally empty shell has one too.", "What a shell has below the lowest energy that is counted, as in the 2s bands of N, O and F, is left out, so its count can be short.", "Energies are from the valence-band top, and states are counted down to −12 eV. A shell may have gaps between its marks, so its centre is a mean and needn't be a level. Weight in a distant band can pull a mark far out, and the centre too.", "The U lowers the filled states of the shell that it acts on and raises the empty ones, so these figures depend on its size.", "The shares of the highest filled and the lowest empty state are means over any states that are degenerate with them. Those within 0.3 eV can differ, since a flatter band nearby can outweigh that state.", "The rest of the states lies in shells that aren't named, such as most elements' outer s, or in no orbital, as between the atoms. Most metals' empty p shells aren't projected on, so their neighbours' counts and shares take in part of that weight.", "The empty d shell of Ra is projected on for the shares, and not for the counts.", "The d shell of Ra is wide enough to take in part of the neighbours' states, so its weight in the filled states can be too high.", "The values leave out spin–orbit coupling.", "The remaining notes are on the crystal's structure and ground state.", "Nearly all the compounds of Ra from which the hull is built are copies of like elements' compounds, so a missing competing phase is likelier than usual.", "r²SCAN+U can choose the wrong magnetic order, or give one to a crystal that really has none.", "A U can give moments to a compound with one d electron that really has none, as it does the metal SrVO₃, and VO₂, whose ions really pair."], "caution": "The crystal's structure or ground state is in some doubt; see the notes after the results.", "structure": {"cell": {"a": 7.506, "c": 12.083}, "sites": [["Ra", "4a", 0, 0, 0.25], ["Ra", "8h", 0.1811, 0.6811, 0], ["V", "4b", 0, 0.5, 0.25], ["O", "4c", 0, 0, 0], ["O", "16l", 0.1323, 0.6323, 0.3422]], "relaxed_in": "r²SCAN+U (U = 1 eV on V)", "starting_structure": "a guess, made by putting other elements into another crystal's structure, with its cell estimated from like compounds, by learned potentials and a fit to DFT's volumes"}, "values": {"filled_shells": {"V 3d": {"electrons_per_atom": 3.1, "centre_eV": -4.34, "lower_mark_eV": -5.6, "upper_mark_eV": 0.0}, "O 2p": {"electrons_per_atom": 5.2, "centre_eV": -4.01, "lower_mark_eV": -5.4, "upper_mark_eV": -2.1}}, "shares_within_0.3_eV_of_the_valence_band_top_percent": {"V 3d": 64, "O 2p": 30, "Ra 6d": 4, "the rest": 2}, "shares_within_0.3_eV_of_the_conduction_band_bottom_percent": {"V 3d": 68, "O 2p": 19, "Ra 6d": 10, "the rest": 3}, "shares_of_the_highest_filled_state_percent": {"V 3d": 62, "O 2p": 32, "Ra 6d": 4, "the rest": 2}, "shares_of_the_lowest_empty_state_percent": {"V 3d": 69, "Ra 6d": 15, "O 2p": 13, "the rest": 3}}, "ground_state": {"method": "r²SCAN+U", "program": "our DFT code", "energy_above_hull_meV_per_atom": 0, "magnetic_order": "antiferromagnetic", "kind_of_order_is_decided_in_this_method": false}, "notes_on_the_results": {"notes": ["The remaining notes are on the crystal's structure and ground state.", "The magnetic order is undecided, since the lowest states are too close to rank with confidence.", "The gap depends on the order: in r²SCAN+U and on the same k-points, another state, with a net moment of 1.0 μB per formula unit, has a gap that is 0.20 eV narrower.", "The electrons with a U may settle in several states, and this is the lowest that a search found in this cell."]}, "run_times": {"this_property": ["Our DFT code, r²SCAN+U single point with density of states, 2 runs (18 atoms, 4×4×4 k-mesh, 9×9×9 k-mesh for the density of states, spin-polarised): 2.5 to 3.5 min each on 16 vCPUs (Intel Xeon).", "Of these, the runs added for the analysis of the shells (methods run: r²SCAN+U) used 55 vCPU-minutes.", "Of these, the runs added for the analysis of the band edges (methods run: r²SCAN+U) used 40 vCPU-minutes.", "A calculation may also rest on runs that weren't added for it."]}}